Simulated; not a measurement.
{"material": "amorphous B₀.₈Hf₀.₂O₁.₃₇N₀.₁₅ on monolayer WSe₂", "family": "amorphous insulators on monolayer channels", "design": {"channel": "WSe2", "host": "B", "guest": "Hf", "share": 0.2, "nitrogen": 0.1}, "what": "one periodic stack of amorphous B₀.₈Hf₀.₂O₁.₃₇N₀.₁₅ and monolayer WSe₂, with two interfaces", "formula": "Hf12W12B48H8N10O85Se24", "method": "A stack is periodic, with one perfect trigonal prismatic sheet of 12 formula units between the two faces of a film of the insulator. The film was melted and quenched alone by the learned potential PET-MAD, with every mass set to 25 u, and four hydrogens on each face, which extra anions balance (two H₂O in an oxide). Restraints kept it within 21 Å, the anions apart, and each hydrogen on an anion near its face. That potential, with D3's dispersion, laid the sheet on the film and set the stack's height. Then r²SCAN+rVV10 relaxed its atoms for up to about eight steps at Γ, and r²SCAN at one other k-point lined up the sheet and the film's middle by the potentials at their atoms. The insulator's edges are medians over 6 cells of the glass alone, which PET-MAD quenched and r²SCAN relaxed. They are from PBE0 with 1/ε∞ of exact exchange, in one snapshot of PET-MAD's zero-point and 300 K vibrations. The sheet is cut from the 2H crystal, as r²SCAN+rVV10 relaxes that. Its edges are the free sheet's in HSE06, each moved as spin–orbit coupling moves r²SCAN's. The code is our DFT code, but for the crystal, the spin–orbit shifts and the glass's ε∞, which are VASP's.", "check_against_measurements": {"summary": "This method failed its check, against 20 barriers for holes by photoemission on MoS₂ and WS₂ of one or more layers. A change of insulator was 1.31 eV off (root mean square), where 0.5 was allowed and predicting no change gives 1.28. The values were 1.0 eV off, and the worst, one each of TiO₂ and ZnO, 2.5 eV. Three changes of channel on silica were 0.95 eV off, against 0.57. Six conduction edges by internal photoemission were from 0.4 eV too low to 1.4 eV too high. These figures are from before hydrogen was tethered to the anions in the melt. The channel's gap, which the barrier for electrons subtracts, is unchecked, as are the density, the permittivity and the bonds.", "properties": {}}, "caveats": ["The barriers rest on the dipoles of the film's faces, which the potential and the assumed amount of hydrogen set, and the standard errors leave that out. The potential feels no long-range field, and nothing keeps a film unpolarised. So a stack's barriers are for the film's middle, between faces whose own can differ by 2 eV. An insulator that is grown on a sheet may meet it quite differently, and its screening of the sheet's gap isn't included.", "A stack has a gap if r²SCAN gives it over 0.3 eV at its one k-point. The others are averaged in, and the mean is unsound if they are the majority.", "By our own rule, a cell is partly crystallised if its cations' strongest Bragg peak is over half a perfect crystal's. Glassy ones have 0.15 to 0.4 of it, and some lie between.", "The hybrid's gaps of these glasses can miss those of real films by about 2 eV either way. Silica's is 9.9 eV against a measured 8.9 (Afanas'ev and Stesmans, 2000).", "The quick quench leaves defects in some films, such as molecules of water, or silicon with under four anions."], "this_stack": {"electron_barrier_ev": 4.001, "hole_barrier_ev": 2.228, "r2scan_gap_at_one_k_point_ev": 1.196}, "mean_of_all_stacks": {"electron_barrier_ev": 2.152, "hole_barrier_ev": 4.079, "percent_with_a_gap": 100.0}, "partly_crystallised": false, "strongest_bragg_peak_of_the_cations": 0.127, "closest_pair_across_without_hydrogen": {"atoms": "Se–O", "angstrom": 3.12}, "hydrogens_on_no_anion": 0, "oxygens_with_two_or_more_hydrogens": 1, "quench_ps": 15.0, "structure_from_learned_potential": {"lattice_angstrom": [[11.424, 0.0, 0.0], [-5.712, 9.894, 0.0], [0.0, 0.0, 28.533]], "sites_fractional": [["W", 0.1625, 0.6697, 0.0547], ["Se", 0.8296, 0.3363, 0.9963], ["Se", 0.8301, 0.3364, 0.1134], ["W", 0.3282, 0.0014, 0.0548], ["Se", 0.9958, 0.6695, 0.9964], ["Se", 0.9962, 0.6696, 0.1131], ["W", 0.1624, 0.1693, 0.055], ["Se", 0.8289, 0.8354, 0.9966], ["Se", 0.8296, 0.836, 0.1134], ["W", 0.3292, 0.5027, 0.0553], ["Se", 0.9959, 0.1686, 0.9965], ["Se", 0.9959, 0.1694, 0.1133], ["W", 0.4961, 0.8364, 0.0552], ["Se", 0.1626, 0.5026, 0.9967], ["Se", 0.1611, 0.5018, 0.1125], ["W", 0.4965, 0.338, 0.0551], ["Se", 0.1626, 0.0029, 0.9965], ["Se", 0.1628, 0.0027, 0.1132], ["W", 0.6629, 0.6693, 0.0552], ["Se", 0.3294, 0.3368, 0.9973], ["Se", 0.3291, 0.336, 0.1135], ["W", 0.8294, 0.0024, 0.055], ["Se", 0.496, 0.6697, 0.9971], ["Se", 0.4958, 0.6695, 0.1135], ["W", 0.6654, 0.1697, 0.0549], ["Se", 0.3299, 0.8361, 0.9965], ["Se", 0.3287, 0.8358, 0.1132], ["W", 0.8295, 0.5026, 0.055], ["Se", 0.4974, 0.1698, 0.9975], ["Se", 0.4967, 0.1697, 0.1117], ["W", 0.9957, 0.836, 0.0549], ["Se", 0.6629, 0.5028, 0.9969], ["Se", 0.6632, 0.5031, 0.1136], ["W", 0.9949, 0.3348, 0.0547], ["Se", 0.663, 0.0022, 0.9967], ["Se", 0.6632, 0.0028, 0.1134], ["B", 0.6177, 0.5187, 0.8822], ["Hf", 0.5577, 0.1849, 0.7392], ["B", 0.6253, 0.3457, 0.6455], ["O", 0.9898, 0.6349, 0.5533], ["O", 0.6102, 0.4569, 0.6475], ["Hf", 0.5422, 0.56, 0.6153], ["O", 0.5501, 0.0029, 0.7186], ["B", 0.1108, 0.2209, 0.3584], ["O", 0.4155, 0.0841, 0.433], ["O", 0.3752, 0.1521, 0.7578], ["O", 0.0215, 0.4143, 0.8608], ["O", 0.4383, 0.5977, 0.6604], ["O", 0.3737, 0.9867, 0.6159], ["O", 0.403, 0.1979, 0.5935], ["Hf", 0.1675, 0.518, 0.3801], ["B", 0.4065, 0.5199, 0.8622], ["O", 0.5185, 0.5515, 0.89], ["B", 0.267, 0.7814, 0.3074], ["B", 0.7894, 0.7911, 0.328], ["B", 0.8208, 0.4327, 0.2671], ["N", 0.374, 0.5651, 0.4832], ["B", 0.6369, 0.6027, 0.4682], ["O", 0.9048, 0.7869, 0.3375], ["B", 0.5039, 0.0744, 0.463], ["B", 0.0117, 0.8029, 0.8124], ["B", 0.5433, 0.6212, 0.3084], ["N", 0.7081, 0.7429, 0.595], ["O", 0.7973, 0.6194, 0.73], ["O", 0.176, 0.7687, 0.6014], ["O", 0.2709, 0.1297, 0.3894], ["O", 0.2189, 0.4454, 0.3032], ["O", 0.624, 0.0943, 0.4461], ["O", 0.7859, 0.2713, 0.8641], ["B", 0.3143, 0.4141, 0.3151], ["B", 0.6512, 0.072, 0.4013], ["O", 0.2288, 0.5964, 0.2167], ["O", 0.9611, 0.3789, 0.7812], ["O", 0.6952, 0.7407, 0.6996], ["B", 0.5366, 0.006, 0.5393], ["N", 0.9421, 0.0301, 0.7024], ["B", 0.0773, 0.7592, 0.5708], ["B", 0.1516, 0.779, 0.4204], ["O", 0.1079, 0.1957, 0.5798], ["N", 0.152, 0.4996, 0.5312], ["B", 0.7309, 0.7398, 0.5466], ["O", 0.4541, 0.1265, 0.2211], ["N", 0.1304, 0.7288, 0.2887], ["O", 0.978, 0.8616, 0.6417], ["O", 0.6074, 0.6021, 0.7691], ["B", 0.6558, 0.2008, 0.8458], ["B", 0.2788, 0.1823, 0.7651], ["O", 0.7535, 0.1768, 0.377], ["O", 0.6861, 0.3822, 0.7502], ["Hf", 0.9372, 0.6351, 0.3405], ["O", 0.4129, 0.5416, 0.8151], ["O", 0.0374, 0.0311, 0.52], ["B", 0.0017, 0.4749, 0.7464], ["Hf", 0.0321, 0.5797, 0.4941], ["O", 0.8678, 0.4712, 0.4592], ["O", 0.2719, 0.2008, 0.5307], ["N", 0.7892, 0.9169, 0.3214], ["O", 0.2135, 0.903, 0.3989], ["O", 0.1567, 0.5235, 0.4515], ["B", 0.2347, 0.5254, 0.4896], ["Hf", 0.838, 0.2561, 0.3173], ["O", 0.2694, 0.2293, 0.8095], ["B", 0.7932, 0.4974, 0.7361], ["O", 0.6713, 0.6637, 0.3245], ["N", 0.9785, 0.3085, 0.588], ["O", 0.4314, 0.4093, 0.5686], ["N", 0.9598, 0.7196, 0.8457], ["B", 0.5032, 0.6236, 0.7804], ["B", 0.699, 0.6547, 0.7318], ["O", 0.1884, 0.176, 0.7317], ["O", 0.4834, 0.8668, 0.5365], ["O", 0.0656, 0.8889, 0.7777], ["O", 0.1455, 0.7484, 0.7539], ["O", 0.9229, 0.1554, 0.2969], ["B", 0.309, 0.8507, 0.6115], ["B", 0.073, 0.4072, 0.5617], ["B", 0.196, 0.6823, 0.7268], ["O", 0.2868, 0.3711, 0.8706], ["O", 0.8002, 0.5281, 0.3882], ["O", 0.4492, 0.4817, 0.3102], ["O", 0.1423, 0.7629, 0.4674], ["O", 0.5457, 0.5679, 0.4319], ["O", 0.5865, 0.3905, 0.8695], ["O", 0.8465, 0.5563, 0.2786], ["O", 0.2025, 0.0435, 0.6327], ["B", 0.4792, 0.6248, 0.519], ["O", 0.0877, 0.3092, 0.38], ["O", 0.0889, 0.6655, 0.3919], ["O", 0.3802, 0.2223, 0.9017], ["O", 0.9156, 0.5051, 0.7248], ["B", 0.9872, 0.1827, 0.5927], ["O", 0.1484, 0.9069, 0.6991], ["B", 0.9114, 0.0469, 0.3226], ["Hf", 0.5916, 0.8975, 0.3173], ["O", 0.0817, 0.8728, 0.5539], ["B", 0.442, 0.7729, 0.571], ["N", 0.3937, 0.906, 0.2938], ["B", 0.6533, 0.033, 0.6888], ["O", 0.5078, 0.71, 0.2917], ["O", 0.7054, 0.3167, 0.2839], ["O", 0.7498, 0.1624, 0.6789], ["B", 0.0365, 0.3724, 0.8169], ["Hf", 0.5134, 0.1328, 0.2831], ["O", 0.628, 0.159, 0.8024], ["B", 0.0616, 0.1035, 0.7187], ["O", 0.8777, 0.5026, 0.8849], ["B", 0.1401, 0.1395, 0.543], ["N", 0.6166, 0.6583, 0.5115], ["O", 0.3404, 0.6034, 0.8867], ["O", 0.0268, 0.0862, 0.3503], ["O", 0.4792, 0.7133, 0.759], ["B", 0.1046, 0.9344, 0.6577], ["O", 0.574, 0.9467, 0.3817], ["O", 0.7489, 0.6154, 0.8868], ["B", 0.8639, 0.6117, 0.8722], ["O", 0.4782, 0.0568, 0.5092], ["O", 0.9222, 0.4069, 0.251], ["O", 0.7388, 0.5751, 0.4642], ["O", 0.8569, 0.8074, 0.525], ["O", 0.3495, 0.5447, 0.3964], ["O", 0.5515, 0.2368, 0.6736], ["Hf", 0.476, 0.7612, 0.6932], ["O", 0.1231, 0.3239, 0.8087], ["B", 0.7966, 0.5213, 0.4356], ["B", 0.8915, 0.3977, 0.8693], ["B", 0.1202, 0.8468, 0.7407], ["O", 0.2546, 0.2779, 0.3377], ["Hf", 0.8202, 0.8903, 0.6518], ["O", 0.4144, 0.1987, 0.3222], ["O", 0.9931, 0.4561, 0.3359], ["B", 0.3248, 0.0764, 0.6148], ["B", 0.4221, 0.5592, 0.4355], ["Hf", 0.1206, 0.5379, 0.2727], ["B", 0.2996, 0.0358, 0.4092], ["O", 0.3912, 0.7901, 0.6125], ["B", 0.9878, 0.8992, 0.5337], ["O", 0.2984, 0.7502, 0.6976], ["B", 0.5064, 0.2595, 0.8825], ["B", 0.3219, 0.2008, 0.3499], ["O", 0.8747, 0.0734, 0.6083], ["O", 0.5472, 0.1689, 0.8774], ["Hf", 0.7732, 0.2087, 0.6119], ["O", 0.7229, 0.3469, 0.6162], ["O", 0.268, 0.6777, 0.3316], ["O", 0.6595, 0.0793, 0.2882], ["O", 0.6491, 0.9249, 0.6647], ["O", 0.6389, 0.0829, 0.5678], ["B", 0.2222, 0.307, 0.8263], ["O", 0.1364, 0.5452, 0.7346], ["B", 0.3702, 0.2746, 0.5649], ["O", 0.4425, 0.6548, 0.5628], ["H", 0.3084, 0.6083, 0.2012], ["H", 0.3852, 0.8958, 0.2577], ["H", 0.4662, 0.1396, 0.1876], ["H", 0.1144, 0.7827, 0.2637], ["H", 0.2434, 0.5615, 0.8806], ["H", 0.3539, 0.6078, 0.9206], ["H", 0.3225, 0.3144, 0.8854], ["H", 0.3241, 0.1265, 0.9067]]}, "structure_after_r2scan": {"lattice_angstrom": [[11.424, 0.0, 0.0], [-5.712, 9.894, 0.0], [0.0, 0.0, 28.533]], "sites_fractional": [["W", 0.0827, 0.6187, 0.0538], ["Se", 0.7489, 0.2855, 0.9949], ["Se", 0.7501, 0.2863, 0.1124], ["W", 0.2473, 0.9503, 0.0539], ["Se", 0.9162, 0.6193, 0.9952], ["Se", 0.9158, 0.619, 0.1122], ["W", 0.0828, 0.1192, 0.0537], ["Se", 0.7496, 0.7859, 0.9946], ["Se", 0.7492, 0.7854, 0.1123], ["W", 0.2473, 0.4512, 0.0538], ["Se", 0.9156, 0.1188, 0.9952], ["Se", 0.9156, 0.119, 0.112], ["W", 0.4157, 0.7874, 0.0538], ["Se", 0.082, 0.4523, 0.9948], ["Se", 0.0814, 0.4516, 0.1124], ["W", 0.4158, 0.2871, 0.0536], ["Se", 0.0822, 0.9523, 0.9951], ["Se", 0.0815, 0.9521, 0.1123], ["W", 0.5844, 0.6192, 0.0534], ["Se", 0.2489, 0.2859, 0.9951], ["Se", 0.2489, 0.2859, 0.1124], ["W", 0.7486, 0.9514, 0.0536], ["Se", 0.4155, 0.6194, 0.996], ["Se", 0.4164, 0.6192, 0.1114], ["W", 0.5843, 0.1191, 0.0539], ["Se", 0.2486, 0.7853, 0.995], ["Se", 0.2485, 0.7852, 0.1126], ["W", 0.7491, 0.4519, 0.0536], ["Se", 0.4154, 0.1175, 0.9963], ["Se", 0.4155, 0.1191, 0.1114], ["W", 0.9153, 0.7858, 0.0536], ["Se", 0.583, 0.4519, 0.9949], ["Se", 0.5831, 0.4527, 0.1122], ["W", 0.9156, 0.286, 0.0535], ["Se", 0.5828, 0.9528, 0.995], ["Se", 0.583, 0.9524, 0.1126], ["B", 0.6198, 0.5255, 0.8771], ["Hf", 0.5458, 0.1684, 0.7372], ["B", 0.6309, 0.3402, 0.6452], ["O", 0.0017, 0.6534, 0.5528], ["O", 0.6298, 0.4582, 0.6494], ["Hf", 0.5701, 0.5732, 0.6195], ["O", 0.5357, 0.9861, 0.7121], ["B", 0.15, 0.2574, 0.3599], ["O", 0.4662, 0.1226, 0.4314], ["O", 0.3675, 0.1406, 0.7579], ["O", 0.0141, 0.4048, 0.8588], ["O", 0.4498, 0.6025, 0.6599], ["O", 0.3916, 0.9976, 0.612], ["O", 0.4157, 0.2094, 0.5935], ["Hf", 0.2025, 0.5542, 0.3828], ["B", 0.4109, 0.5278, 0.8577], ["O", 0.5254, 0.5646, 0.8852], ["B", 0.3086, 0.8156, 0.3085], ["B", 0.8329, 0.828, 0.3294], ["B", 0.8615, 0.4658, 0.2701], ["N", 0.3964, 0.5762, 0.4854], ["B", 0.6604, 0.615, 0.4697], ["O", 0.9508, 0.8265, 0.3368], ["B", 0.5442, 0.1042, 0.464], ["B", 0.007, 0.7727, 0.8135], ["B", 0.5863, 0.6566, 0.3127], ["N", 0.7317, 0.7527, 0.5957], ["O", 0.8011, 0.6006, 0.7347], ["O", 0.1907, 0.7807, 0.5999], ["O", 0.3112, 0.1655, 0.3933], ["O", 0.2617, 0.4803, 0.3048], ["O", 0.6692, 0.1291, 0.4503], ["O", 0.782, 0.2493, 0.857], ["B", 0.3569, 0.4518, 0.3192], ["B", 0.6986, 0.1066, 0.4059], ["O", 0.25, 0.6068, 0.2146], ["O", 0.9564, 0.3691, 0.7795], ["O", 0.7113, 0.7195, 0.6943], ["B", 0.5534, 0.012, 0.5388], ["N", 0.9213, 0.017, 0.7123], ["B", 0.0906, 0.7767, 0.5712], ["B", 0.1826, 0.8103, 0.426], ["O", 0.1279, 0.1989, 0.5838], ["N", 0.1712, 0.5085, 0.5328], ["B", 0.7525, 0.7532, 0.5471], ["O", 0.5134, 0.1684, 0.2226], ["N", 0.1744, 0.7638, 0.2885], ["O", 0.0013, 0.8816, 0.6455], ["O", 0.6142, 0.6036, 0.7679], ["B", 0.65, 0.188, 0.8401], ["B", 0.2724, 0.1722, 0.7663], ["O", 0.8014, 0.2101, 0.3813], ["O", 0.6694, 0.363, 0.7529], ["Hf", 0.9797, 0.6727, 0.3412], ["O", 0.4149, 0.5453, 0.8105], ["O", 0.0625, 0.0524, 0.5183], ["B", 0.9827, 0.4428, 0.7389], ["Hf", 0.0533, 0.5935, 0.497], ["O", 0.8987, 0.4929, 0.4572], ["O", 0.2939, 0.2275, 0.5305], ["N", 0.8306, 0.9526, 0.3229], ["O", 0.2475, 0.9401, 0.4093], ["O", 0.1874, 0.5535, 0.4534], ["B", 0.2581, 0.5417, 0.4918], ["Hf", 0.88, 0.2897, 0.321], ["O", 0.2723, 0.2294, 0.8098], ["B", 0.78, 0.4709, 0.7361], ["O", 0.7158, 0.6994, 0.3272], ["N", 0.996, 0.3121, 0.5883], ["O", 0.4591, 0.4278, 0.5711], ["N", 0.9631, 0.6925, 0.8484], ["B", 0.5095, 0.6265, 0.7765], ["B", 0.7075, 0.6431, 0.7313], ["O", 0.1746, 0.1569, 0.7348], ["O", 0.488, 0.8718, 0.5362], ["O", 0.0604, 0.8593, 0.7788], ["O", 0.1108, 0.704, 0.7462], ["O", 0.9628, 0.1902, 0.2978], ["B", 0.3235, 0.8617, 0.6094], ["B", 0.0921, 0.4132, 0.563], ["B", 0.1702, 0.6477, 0.7183], ["O", 0.2933, 0.3794, 0.8682], ["O", 0.8406, 0.5668, 0.388], ["O", 0.4921, 0.5171, 0.3147], ["O", 0.1614, 0.7792, 0.472], ["O", 0.5675, 0.5771, 0.4338], ["O", 0.5824, 0.4012, 0.8578], ["O", 0.888, 0.5908, 0.2799], ["O", 0.2309, 0.0559, 0.6402], ["B", 0.5018, 0.6345, 0.5213], ["O", 0.1194, 0.343, 0.3798], ["O", 0.1313, 0.7067, 0.3929], ["O", 0.3957, 0.2422, 0.9012], ["O", 0.8866, 0.4585, 0.7175], ["B", 0.0073, 0.1884, 0.596], ["O", 0.1608, 0.9031, 0.703], ["B", 0.9526, 0.0828, 0.3239], ["Hf", 0.6334, 0.9332, 0.3214], ["O", 0.0963, 0.8927, 0.5567], ["B", 0.4567, 0.7807, 0.5714], ["N", 0.4361, 0.9404, 0.296], ["B", 0.6501, 0.0221, 0.6864], ["O", 0.5504, 0.7456, 0.2967], ["O", 0.746, 0.3526, 0.2889], ["O", 0.7447, 0.1534, 0.6789], ["B", 0.0338, 0.3661, 0.8149], ["Hf", 0.5565, 0.1713, 0.286], ["O", 0.6141, 0.1306, 0.7987], ["B", 0.0447, 0.088, 0.7253], ["O", 0.8516, 0.4693, 0.8858], ["B", 0.1625, 0.1571, 0.5436], ["N", 0.639, 0.6695, 0.5126], ["O", 0.3427, 0.6108, 0.8814], ["O", 0.069, 0.1229, 0.3509], ["O", 0.4883, 0.7175, 0.7545], ["B", 0.1274, 0.9442, 0.6621], ["O", 0.6213, 0.9807, 0.3862], ["O", 0.7508, 0.6076, 0.8893], ["B", 0.8576, 0.5896, 0.8738], ["O", 0.5024, 0.0702, 0.5085], ["O", 0.9597, 0.4365, 0.2537], ["O", 0.7665, 0.5935, 0.4648], ["O", 0.8758, 0.8317, 0.5243], ["O", 0.3786, 0.5679, 0.3981], ["O", 0.5489, 0.2311, 0.6727], ["Hf", 0.4665, 0.761, 0.69], ["O", 0.1265, 0.3251, 0.807], ["B", 0.8294, 0.548, 0.4352], ["B", 0.8806, 0.377, 0.8667], ["B", 0.1104, 0.8209, 0.7398], ["O", 0.2957, 0.3154, 0.3421], ["Hf", 0.8325, 0.8907, 0.655], ["O", 0.4474, 0.2281, 0.324], ["O", 0.0335, 0.4942, 0.3372], ["B", 0.3447, 0.0892, 0.6161], ["B", 0.4461, 0.5731, 0.438], ["Hf", 0.1616, 0.5695, 0.2741], ["B", 0.3408, 0.0727, 0.4138], ["O", 0.4035, 0.7979, 0.6125], ["B", 0.0067, 0.9209, 0.5337], ["O", 0.2798, 0.7263, 0.6933], ["B", 0.5129, 0.2745, 0.8755], ["B", 0.3598, 0.2344, 0.3533], ["O", 0.8961, 0.081, 0.6134], ["O", 0.5497, 0.1809, 0.8712], ["Hf", 0.7883, 0.2066, 0.6124], ["O", 0.7238, 0.333, 0.6157], ["O", 0.3067, 0.7103, 0.3331], ["O", 0.7005, 0.1164, 0.2936], ["O", 0.6546, 0.916, 0.6645], ["O", 0.6609, 0.0816, 0.5664], ["B", 0.2259, 0.3095, 0.825], ["O", 0.1128, 0.5099, 0.7216], ["B", 0.391, 0.2933, 0.566], ["O", 0.4669, 0.6681, 0.5645], ["H", 0.3116, 0.609, 0.1913], ["H", 0.4308, 0.9342, 0.26], ["H", 0.4842, 0.1668, 0.1908], ["H", 0.1593, 0.818, 0.2634], ["H", 0.2462, 0.5698, 0.8753], ["H", 0.356, 0.6168, 0.9153], ["H", 0.3316, 0.3256, 0.8837], ["H", 0.3438, 0.1467, 0.9078]]}, "definitions": "The barrier for holes is the channel's valence edge less the insulator's, and that for electrons is the insulator's conduction edge less the channel's. By our own rule, the glass's valence edge passes over one filled level for every 20 anions, which in oxides usually puts it 0.2 to 0.7 eV under the highest, and with nitrogen can put it further. Its conduction edge passes over up to as many empty levels that are spread over fewer than ten atoms.", "run_times": ["r²SCAN and HSE06 on the channel in our DFT code, 2 runs (3 to 12 atoms): 24 to 45 s each on 16 vCPUs (AMD EPYC, Intel Xeon).", "melt, quench and vibrations of the glass with PET-MAD, 6 runs (126 atoms): 2,631 to 3,437 s each on 4 vCPUs (AMD EPYC).", "r²SCAN relaxation of the glass in our DFT code, 6 runs (126 atoms): 269 to 983 s each on 16 vCPUs (AMD EPYC, Intel Xeon).", "levels of the glass in our DFT code, once with HSE06 and twice with dielectric-dependent PBE0, 6 runs (126 atoms): 377 to 813 s each on 16 vCPUs (AMD EPYC, Intel Xeon).", "melt and quench of the film with PET-MAD, 16 runs (163 atoms): 1,675 to 3,183 s each on 4 vCPUs (AMD EPYC, Intel Xeon).", "relaxation of the sheet on the film with PET-MAD and D3, 16 runs (199 atoms): 659 to 969 s each on 4 vCPUs (AMD EPYC).", "r²SCAN+rVV10 relaxation of the stack in our DFT code, 15 runs (199 atoms): 101 to 188 s each on 16 vCPUs (AMD EPYC).", "r²SCAN+rVV10 relaxation of the stack in our DFT code, with no result as it stopped with an error, 2 runs: 272 to 285 s each on 16 vCPUs (AMD EPYC)."]}